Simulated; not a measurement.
{"formula": "Ra2ScPuO6", "space_group": "Fm-3m", "property": "electric field gradients and quadrupole couplings", "method": {"name": "r²SCAN+U (U = 1 eV on Pu)", "program": "dft", "known_error": "In our tests on 74 crystals, none a known magnet or with a U, 83 quadrupole couplings lay typically 10% from the measured ones, but small ones can be far off, and in four salts with nearly degenerate d orbitals Fe's Mössbauer splittings were mostly 1.6 to 3 times too large."}, "notes": ["The gradients are for atoms at rest. Vzz is the tensor's principal value of largest size. A coupling is the size of eQVzz/h, for the isotope's tabulated quadrupole moment Q (Stone, IAEA, INDC(NDS)-0833, 2021).", "Spin–orbit coupling is left out, which can move the gradients at and beside Pu. In our tests it moved some heavy elements' by next to nothing, and Bi's in Bi₂Se₃ by over half.", "We haven't compared a gradient at Ra with measurement, so the known error doesn't cover it.", "The gradients are those of the magnetic state, whose order, uneven filling of the orbitals or slight distortion can give a site a gradient or an asymmetry that the structure's symmetry forbids. Where it makes a site's atoms differ, the largest is given. An NQR line leaves out the hyperfine field of that order, which would split it.", "The remaining notes are on the crystal's structure and ground state.", "Nearly all the compounds of Ra from which the hull is built are copies of like elements' compounds, so a missing competing phase is likelier than usual.", "r²SCAN+U can choose the wrong magnetic order, or give one to a crystal that really has none."], "caution": "The crystal's structure or ground state is in some doubt; see the notes after the results.", "structure": {"cell": {"a": 8.561}, "sites": [["Ra", "8c", 0.25, 0.25, 0.25], ["Sc", "4a", 0, 0, 0], ["Pu", "4b", 0.5, 0.5, 0.5], ["O", "24e", 0.2491, 0, 0]], "relaxed_in": "r²SCAN+U (U = 1 eV on Pu)", "starting_structure": "a guess, made by putting other elements into another crystal's structure, with its cell estimated from like compounds, by learned potentials and a fit to DFT's volumes"}, "values": {"sites": {"Ra": {"Vzz_1e21_V_per_m2": 0.007, "asymmetry": 0.0}, "Sc": {"Vzz_1e21_V_per_m2": 0.0}, "Pu": {"Vzz_1e21_V_per_m2": null}, "O": {"Vzz_1e21_V_per_m2": 2.35, "asymmetry": 0.0, "Vzz_axis": "along ⟨100⟩ (along its bonds to Pu and Sc)", "isotope": "17O", "quadrupole_coupling_size_MHz": 1.45, "highest_NQR_line_MHz": 0.436}}}, "ground_state": {"method": "r²SCAN+U", "program": "dft", "energy_above_hull_meV_per_atom": 0, "magnetic_order": "antiferromagnetic"}, "notes_on_the_results": {"notes": ["In 10²¹ V/m², Vzz comes out as −0.03 (asymmetry 0.00) at Pu. That isn't given as a value, since the f shell may be partly filled, and this calculation can't be relied on for which of its orbitals are filled.", "Among the atoms of O, Vzz lies along 3 different directions.", "By Löwdin's projections, O's p orbital along the axis of Vzz holds 1.57 electrons, and the two across it 1.66 each on average. These counts move charge from anions to cations, so they compare only between sites with like neighbours, and to about 0.03 electron. In our tests an imbalance of under 0.2 electron followed the gradient poorly.", "The remaining notes are on the crystal's structure and ground state.", "The ground state's moments on plutonium are the spins alone, without the orbital moments that spin–orbit coupling brings. The real moments on plutonium, and their order, may be quite different, or they may vanish.", "The electrons with a U may settle in several states, and this is the lowest that a search found in this cell."]}, "run_times": {"this_property": ["r²SCAN+U single point with electric field gradients (20 atoms, 108 k-points, spin-polarised): 22 s on 16 vCPUs (Intel Xeon).", "r²SCAN+U single point (20 atoms, 108 k-points, spin-polarised): 8 s on 16 vCPUs (AMD EPYC).", "Together these used 8.0 vCPU-minutes."]}}